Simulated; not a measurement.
{"formula": "Fe3Al2Si3", "space_group": "P-1", "property": "point defect", "of": {"defect": "Ge on Si's site", "site": ["Si", "2i", 0.4582, 0.587, 0.6521]}, "method": {"name": "r²SCAN supercell at one k-point, searched from several starting structures in PBEsol, corrected for its size, and set against HSE06's band edges", "program": "VASP 6.6.1, with our DFT code for the band edges and the permittivity, and pydefect 0.10.1 for the correction", "known_error": "This sort of defect wasn't checked systematically, but donors' levels deeper than 0.1 eV were 0.4 eV from measured ones on average, and anion vacancies' 0.6 eV; formation energies were 0.5 eV off for Schottky and Frenkel pairs, nearly all in halides, and a like calculation of neutral oxygen vacancies was 0.8 eV off."}, "notes": ["Charges from +2 to −2 were calculated, in a supercell of 80 atoms whose images lie 9.9 Å apart. There, at one mean-value k-point, away from Γ, VASP relaxed 15 defect structures with PBEsol, and then, with r²SCAN, the best at each charge that the defect held. A relaxation stops, often at its first step in the second functional, once it is predicted to gain under 4 meV more in the first or 8 meV in the second, and that gain is counted. One that runs out of steps may have up to 50 meV left. The size correction (after Kumagai and Oba) uses a static permittivity of 37 to 49 by axis, from our DFT code's perturbation theory with r²SCAN. That functional gives this crystal a direct gap of only 0.43 eV, so the permittivity is a rough one, from a coarse k-mesh that avoids the points of high symmetry. Of three sites it is on the one that is lowest at a charge of 0, by 0.26 and 0.26 eV in PBEsol. Its other charges were started only there, and on another site its levels may differ.", "An electron that might trap itself beside it wasn't sought. Only the nearest neighbours are listed, so longer bonds may be left out.", "The remaining notes are on the crystal's structure and ground state.", "In an intermetallic compound, boride, carbide or silicide of a transition metal, the gap in r²SCAN can be too wide as well as too narrow."], "caution": "Some of these results are doubtful; see the notes after them.", "values": {"stable_charges": null, "transition_levels": null, "formation_energy_with_fermi_level_at_valence_band_top_eV": null, "formation_energy_with_fermi_level_in_mid_gap_eV": null}, "structure": {"cell": {"a": 4.561, "b": 6.27, "c": 7.392, "alpha": 101.84, "beta": 106.79, "gamma": 100.59}, "sites": [["Fe", "2i", 0.0392, 0.2913, 0.4143], ["Fe", "2i", 0.1345, 0.3181, 0.0569], ["Fe", "2i", 0.3645, 0.028, 0.2328], ["Al", "2i", 0.0505, 0.6443, 0.272], ["Al", "2i", 0.4135, 0.6749, 0.0511], ["Si", "2i", 0.1802, 0.9771, 0.8876], ["Si", "2i", 0.2752, 0.0411, 0.5322], ["Si", "2i", 0.4582, 0.587, 0.6521]], "relaxed_in": "r²SCAN", "starting_structure": "a measured one from the Crystallography Open Database"}, "ground_state": {"method": "r²SCAN", "program": "our DFT code", "energy_above_hull_meV_per_atom": 0, "magnetic_order": "none"}, "notes_on_the_results": {"notes": ["The band edges are HSE06's, by our DFT code, 1.0 eV apart. Aligned by the mean electrostatic potential, HSE06's valence-band top lies 0.25 eV below r²SCAN's, and its conduction-band bottom 0.35 eV above r²SCAN's, whose gap is 0.40 eV with the supercell's settings. Unless it is said below, a deep level stays put while those edges move, so its depth changes by that edge's shift.", "The defect's levels aren't settled, since not every starting structure settled in the search for a distortion that traps a hole there.", "What follows is what came out all the same, and none of it is settled. The states that are counted give no level in the gap.", "At a charge of 0, it has 5 Fe at 2.32 to 2.55 Å, 1 Si at 2.50 Å and 1 Al at 2.77 Å, where Si had 5 Fe at 2.28 to 2.50 Å, 1 Si at 2.46 Å and 1 Al at 2.77 Å.", "Formation energy, not settled: 0.25 eV with the Fermi level in mid-gap (0.25 eV at the valence-band top and 0.25 eV at the conduction-band bottom), under the conditions of growth that favour the defect most, with chemical potentials, counted from the elements at 0 K, of 0.00 eV for Ge and −0.33 eV for Si, in equilibrium with elemental Ge, solid FeAl₂ (structure by analogy) and solid Fe₆AlSi₅ (structure by analogy).", "Not every starting structure settled in the search for a distortion that traps a hole at a charge of 0, so a lower state at a charge of +1 may have been missed."]}, "run_times": {"this_property": ["Our DFT code, r²SCAN single point (16 atoms, 60 k-points): 6 s on 4 vCPUs (AMD EPYC).", "Our DFT code, HSE06 single point with band energies (16 atoms, 96 k-points, bands at 4 k-points): 4.7 min on 16 vCPUs (Intel Xeon).", "Our DFT code, r²SCAN single point with band energies (16 atoms, 112 k-points, bands at 4 k-points): 5 s on 16 vCPUs (AMD EPYC).", "Our DFT code, r²SCAN DFPT permittivity and Born charges with their ground state (16 atoms, 45 k-points): 81 s on 16 vCPUs (AMD EPYC).", "Our DFT code, r²SCAN DFPT Γ-point phonons with their ground state (16 atoms, 45 k-points): 42 s on 16 vCPUs (Intel Xeon).", "pydefect, finite-size charge corrections, 12 runs: 2 s each on 4 vCPUs (AMD EPYC), summing to 24 s.", "Its runs, timed or not, include those on the perfect crystal, and any on an element, but not those behind its hull of competing phases."]}}